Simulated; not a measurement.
{"formula": "CaGeO3", "space_group": "P-1", "property": "point defect", "of": {"defect": "V on Ge's site", "site": ["Ge", "2i", 0.2781, 0.7748, 0.4965]}, "method": {"name": "HSE06 supercell at one k-point, with the atoms held where r²SCAN left them after a search in PBEsol, and corrected for its size", "program": "VASP 6.6.1, with our DFT code for the band gap and the permittivities, and pydefect 0.10.1 for the correction", "known_error": "Twelve levels of V to Ni in five semiconductors, none an oxide or halide, lay 0.2 eV too near the valence band on average and up to 0.75."}, "notes": ["VASP then ran HSE06 on four of the defect's structures and on the perfect cell, with the atoms held. Those are the states that were stable in r²SCAN or might become so, with any other spin that lay lowest in PBEsol but that neither of the two could hold, and the hybrid hasn't tested any other charge. The valence-band top is the perfect cell's highest level, moved by r²SCAN's step from its k-point to the true top, and the gap of 5.2 eV is HSE06's by our DFT code.", "Where V has a partly filled d or f shell, its levels are less sure, since its structures and spins come from semilocal functionals, and a hybrid too can misplace such a shell.", "Only the nearest neighbours are listed, so longer bonds may be left out.", "The remaining notes are on the crystal's structure and ground state.", "A crystal with this formula and space group has been made, but this one began from another, predicted structure, and needn't have the same arrangement of atoms.", "The gap in r²SCAN is typically 20 to 30% too narrow, by our tests."], "caution": "Some of these results are doubtful; see the notes after them.", "structure": {"cell": {"a": 6.835, "b": 6.846, "c": 9.399, "alpha": 84.84, "beta": 70.65, "gamma": 77.32}, "sites": [["Ca", "2i", 0.0652, 0.4325, 0.1678], ["Ca", "2i", 0.2436, 0.2746, 0.4924], ["Ca", "2i", 0.2821, 0.8932, 0.8681], ["Ge", "2i", 0.1505, 0.9091, 0.2162], ["Ge", "2i", 0.2781, 0.7748, 0.4965], ["Ge", "2i", 0.4786, 0.4427, 0.8093], ["O", "2i", 0.0288, 0.2451, 0.7408], ["O", "2i", 0.0905, 0.1015, 0.0964], ["O", "2i", 0.0947, 0.6247, 0.5651], ["O", "2i", 0.1984, 0.9793, 0.3776], ["O", "2i", 0.2246, 0.5455, 0.9171], ["O", "2i", 0.3617, 0.8837, 0.6165], ["O", "2i", 0.3737, 0.3717, 0.2286], ["O", "2i", 0.4096, 0.7788, 0.104], ["O", "2i", 0.4803, 0.358, 0.634]], "relaxed_in": "r²SCAN", "starting_structure": "a calculated one from the Alexandria database"}, "values": {"host_band_gap_eV": 5.22, "stable_charges": [1, 0, -1, -2], "transition_levels": [{"charges": "+1/0", "above_valence_band_eV": 2.95, "below_conduction_band_eV": 2.27}, {"charges": "0/-1", "above_valence_band_eV": 4.59, "below_conduction_band_eV": 0.63}, {"charges": "-1/-2", "above_valence_band_eV": 4.84, "below_conduction_band_eV": 0.38}]}, "ground_state": {"method": "r²SCAN", "program": "our DFT code", "energy_above_hull_meV_per_atom": 21, "magnetic_order": "none"}, "notes_on_the_results": {"notes": ["Charges from +1 to −3 were calculated, in a supercell of 90 atoms whose images lie 10.7 Å apart. There, at one mean-value k-point, away from Γ, VASP relaxed 28 defect structures with PBEsol, and then, with r²SCAN, the best at each charge that the defect held. A relaxation stops, often at its first step in the second functional, once it is predicted to gain under 4 meV more in the first or 8 meV in the second, and that gain is counted. One that runs out of steps may have up to 50 meV left. The size correction (after Kumagai and Oba) uses a static permittivity of 8.3 to 14.5 by axis. Of three sites it is on the one that is lowest at a charge of +1, by 0.08 and 0.08 eV in PBEsol. Its other charges were started only there, and on another site its levels may differ.", "As the Fermi level rises through the gap, the defect's charge goes from +1 to 0, then −1, then −2. (+1/0) lies 2.95 eV above the valence-band top and 2.27 eV below the conduction-band bottom. (0/−1) lies 4.59 eV above the valence-band top and 0.63 eV below the conduction-band bottom. (−1/−2) lies 4.84 eV above the valence-band top and 0.38 eV below the conduction-band bottom.", "Counting from the valence-band top, the study from r²SCAN's energies, in the same gap, has (+1/0) at 3.33 eV; (0/−2) at 4.62 eV.", "At a charge of +1, it has 4 O at 1.66 to 1.79 Å, where Ge had 4 O at 1.71 to 1.81 Å. At a charge of 0, with one unpaired electron and 90% of the atoms' spin on one V, it has 4 O at 1.72 to 1.90 Å, where Ge had 4 O at 1.71 to 1.81 Å. At a charge of −1, with two unpaired electrons and 96% of the atoms' spin on one V, it has 4 O at 1.82 to 1.96 Å, where Ge had 4 O at 1.71 to 1.81 Å. At a charge of −2, with one unpaired electron and 90% of the atoms' spin on one V, it has 4 O at 1.75 to 2.04 Å, where Ge had 4 O at 1.71 to 1.81 Å, and lies 0.3 Å off the site, and one Ca atom has moved 0.9 Å towards the defect's site.", "At a charge of +1, HSE06 leaves a force of 0.7 eV/Å, net of any in the perfect cell, on an atom, so that state might gain up to some tenths of an eV by relaxing.", "In the study in r²SCAN, the last electron at a charge of −1 is bound hardly more deeply, if at all, than one that traps itself in the perfect crystal, which gains 0.34 eV with its self-interaction avoided. So it may belong or pass to the host, and that charge may not be stable. HSE06 often makes so wide a gap too narrow, by a few tenths of an eV or, in the widest, by over 2 eV, so levels may lie further from one edge or both than is given, and one just inside the true gap may be missed.", "The remaining notes are on the crystal's structure and ground state.", "The crystal lies 21 meV per atom above another structure of this formula, one from the Materials Project in space group I4_1/a."]}, "run_times": {"this_property": ["Our DFT code, r²SCAN single point (30 atoms, 24 k-points): 34 s on 4 vCPUs (Intel Xeon).", "Our DFT code, HSE06 single point with band energies (30 atoms, 18 k-points, bands at 3 k-points): 4.2 min on 16 vCPUs (Intel Xeon).", "Our DFT code, r²SCAN single point with band energies (30 atoms, 60 k-points, bands at 4 k-points): 9 s on 16 vCPUs (AMD EPYC).", "Our DFT code, r²SCAN DFPT Γ-point phonons, permittivity and Born charges with their ground state (30 atoms, 24 k-points, further k-points of its own for the field's response): 79 s on 16 vCPUs (AMD EPYC).", "pydefect, finite-size charge corrections, 32 runs: 2 to 4 s each on 4 vCPUs, summing to 79 s.", "Its runs, timed or not, include those on the perfect crystal, and the semilocal search for the defect's structures."]}}